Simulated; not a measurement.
{"formula": "HfAgIn2", "space_group": "P4/mmm", "property": "electric field gradients and quadrupole couplings", "method": {"name": "r²SCAN", "program": "dft", "known_error": "In our tests on 74 crystals, 83 quadrupole couplings of various elements lay typically 10% from the measured ones, and within 25% four times in five, though small ones can be far off."}, "notes": ["The gradients are for atoms at rest. Vzz is the tensor's principal value of largest size. A coupling is the size of eQVzz/h, for the isotope's tabulated quadrupole moment Q (Stone, IAEA, INDC(NDS)-0833, 2021).", "Spin–orbit coupling is left out, which can move the gradients at and beside Hf and In. In our tests it moved some heavy elements' by next to nothing, and Bi's in Bi₂Se₃ by over half."], "caution": "Some of these results are doubtful; see the notes after them.", "values": {"sites": {"Hf": {"Vzz_1e21_V_per_m2": 20.1, "asymmetry": 0.0, "isotope": "177Hf", "quadrupole_coupling_size_MHz": 1634, "highest_NQR_line_MHz": 350}, "Ag": {"Vzz_1e21_V_per_m2": 0.71, "asymmetry": 0.0}, "In": {"Vzz_1e21_V_per_m2": -2.55, "asymmetry": 0.0, "Vzz_axis": "along c", "isotope": "115In", "quadrupole_coupling_size_MHz": 47.6, "highest_NQR_line_MHz": 7.93}}}, "structure": {"cell": {"a": 3.16, "c": 8.248}, "sites": [["Hf", "1a", 0, 0, 0], ["Ag", "1b", 0, 0, 0.5], ["In", "2h", 0.5, 0.5, 0.26]], "relaxed_in": "r²SCAN", "starting_structure": "a calculated one from the Alexandria database"}, "ground_state": {"method": "r²SCAN", "program": "dft", "energy_above_hull_meV_per_atom": 61, "magnetic_order": "none"}, "notes_on_the_results": {"notes": ["By Löwdin's projections, In's p orbital along the axis of Vzz holds 0.87 electrons, and the two across it 0.76 each on average. These counts move charge from anions to cations, so they compare only between sites with like neighbours, and to about 0.03 electron. In our tests an imbalance of under 0.2 electron followed the gradient poorly.", "At Hf and Ag, a coarser mesh of k-points may change the gradient by up to a quarter, or by 0.04 × 10²¹ V/m² where it is small.", "The remaining notes are on the crystal's structure and ground state.", "Another structure of this formula, one from Alexandria in space group P4/mmm too but with its atoms arranged differently, lies 49 meV per atom below the crystal."]}, "run_times": {"this_property": ["r²SCAN single point with electric field gradients (4 atoms, 12,168 k-points): 12 s on 16 vCPUs (AMD EPYC).", "r²SCAN single point with electric field gradients (4 atoms, 4,536 k-points): 45 s on 4 vCPUs (Intel Xeon).", "r²SCAN single point (4 atoms, 2,560 k-points): 45 s on 4 vCPUs (Intel Xeon).", "Together these used 9.2 vCPU-minutes."]}}